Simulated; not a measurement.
{"fragment": "H2O", "formula": "H2O", "face": "NiSi(010)", "about": "Part of a network of reactions for the thermal atomic layer deposition of NiSi on itself. The slab was cut from the crystal at rev-vdW-DF2's lattice (a = 5.156, b = 3.364, c = 5.600 Å), and is 6.7 Å thick, with its lowest 40% of atoms held and Ni and Si outermost. In rev-vdW-DF2 its surface energy is 16% above that of the lowest face that was tried, (111), at chemical potentials midway between those of the film's equilibria with its two neighbouring solids. In rev-vdW-DF2's tests of this slab with Cl, CO and an adatom, a finer k-mesh than the energies' moved an energy of adsorption by up to 0.01 eV (0.9%), a wider cell (where the site was the same) by 0.05 eV (3.9%), and more held layers by 0.03 eV (2.3%), where the percentages are of those energies' mean size. Large adsorbates in the wide cell also shift the top atoms sideways, by up to 0.5 Å, which those tests don't cover. ", "method": "Plane-wave PAW DFT. rev-vdW-DF2 made the structures and vibrations, from starts that learned potentials proposed, and r²SCAN+rVV10, optB88-vdW and RPBE are single points on those structures. optB88-vdW is close kin to rev-vdW-DF2, so their agreement shows little, and RPBE has no dispersion, so it binds large fragments too weakly. A star marks what is adsorbed. Each fragment is alone in its cell on a clean face, where a film that grows is crowded and rough. Energies are electronic, with no zero-point energy unless they say so. The slab is Ni40Si40, with its lowest 32 atoms held, in a cell of 1.16 nm² by 22.5 Å, with a dipole correction. Its k-mesh is 2×2 shifted for structures and 3×3 shifted for energies, which are extrapolated from a Gaussian smearing of 0.2 eV. Each energy had a search for lower electronic states. rev-vdW-DF2's also tested for a magnet, and the other methods have spin only where it found one. Free molecules and solids were relaxed in rev-vdW-DF2 too, in cells and meshes of their own, and each method has one cutoff for them and the slab. Atoms count as bonded within 1.22 times the sum of their covalent radii plus 0.1 Å, and hollows of different stacking aren't told apart. Wavenumbers are with the slab held still, so by the reduced mass the stretch of a bond to one of its atoms is too low, by up to about half where that atom is much the lighter.", "search": "The learned potential PET-MAD relaxed 32 starts, which were made by docking it at random sites. It then tried 16 changes to the lowest. Another learned potential relaxed 96 more starts. DFT relaxed 4 of the proposed structures.", "known_errors": ["Against 9 binding energies of H, O and small molecules on Ru, Rh and Ir, derived from measurements, the mean absolute error was 0.33 eV (29% of the mean size) in rev-vdW-DF2, 0.49 (43%) in r²SCAN+rVV10, 0.33 (29%) in optB88-vdW and 0.29 (25%) in RPBE. In rev-vdW-DF2, all of them were too strong. RPBE's error is mostly that of NH₃ and two alkanes, which it binds too weakly or not at all. In rev-vdW-DF2, 7 differences between them of over 0.2 eV (0.61 on average) were 25% off, and 100% had the right sign. So rev-vdW-DF2 missed our pass mark (0.2 eV and 25%, with differences under 50% off and 85% right in sign). Trends between faces are barely tested. No measured case had a halogen, a precursor or a large ligand, or was on Mo or a compound.", "A random 75 early fragments were searched again, about three times as hard and from another seed. In rev-vdW-DF2 that found a state over 0.1 eV lower (3% of a mean formation energy) in 6 of them, by at most 0.8 eV. The larger ones among them had had about 50 to 65 starts on PET-MAD, where later ones have 112."], "adsorption_energy_eV": {"reaction": "H2O(g) → H2O*", "rev-vdW-DF2": -0.6, "r²SCAN+rVV10": -0.77, "optB88-vdW": -0.57, "RPBE": -0.15, "range": "0.62 eV, 119% of their mean size (0.20 eV without RPBE)", "signs": "agree"}, "desorption": {"about": "Whole, by detailed balance with an ideal gas, assuming that every collision sticks with no barrier, on 15 sites a nm². It may react sooner. The adsorbate's atoms vibrate harmonically on a rigid slab, with imaginary modes and those under 50 cm⁻¹ raised to that, which understates the entropy of what is loosely bound.", "°C": [200, 300, 400], "rev-vdW-DF2_zero_point_change_on_adsorbing_eV": 0.06, "free_energy_of_adsorption_at_10_Pa_eV": {"rev-vdW-DF2": [0.53, 0.76, 0.99], "r²SCAN+rVV10": [0.36, 0.59, 0.81], "optB88-vdW": [0.56, 0.79, 1.02]}, "log10_rate_constant_per_s": {"rev-vdW-DF2": [9.9, 10.9, 11.6], "r²SCAN+rVV10": [8.1, 9.4, 10.3], "optB88-vdW": [10.3, 11.2, 11.9], "range": [2.2, 1.8, 1.6]}, "unbound_at_this_structure_or_too_weakly_bound_for_a_rate_in": ["RPBE"]}, "in_rev-vdW-DF2": {"bonded": "O to 1 Si", "bonds_to_the_slab_Å": {"O1–Si(s)": [1.95]}, "own_bonds_Å": {"O1–H2": 1.0, "O1–H3": 1.01}, "bader_charge_e": -0.14, "bader_charges_e": {"O1": -1.25, "H2": 0.57, "H3": 0.55}, "work_function_eV": {"clean": 5.01, "with_it": 4.74}, "largest_move_of_a_slab_atom_Å": 0.12, "wavenumbers_cm-1": "132 167 227 281 707 769 1479 2983 3248", "poses_and_their_eV_above_it_on_the_structures_mesh": [["O to 1 Si", 0.0], ["O to 1 Si", 0.03], ["O to 1 Ni", 0.16], ["no bond to the slab", 0.19]], "structure_Å": "O1 0.00 0.00 1.67; H2 0.55 0.83 1.77; H3 0.66 -0.76 1.58; Si(s) -0.89 0.14 -0.06"}, "run_times": ["a search for a fragment's poses with the learned potential PET-MAD (83 atoms): 183 s on 16 vCPUs (AMD EPYC).", "relaxations with a learned potential, and not DFT (83 atoms): 14 s on one shared H100.", "rev-vdW-DF2 relaxation of a slab, 5 runs (80 to 83 atoms): 40 to 141 s each on 16 vCPUs (AMD EPYC, Intel Xeon).", "rev-vdW-DF2 single point on a slab, with a search for lower electronic states, 3 runs (80 to 83 atoms): 25 to 288 s each on 16 vCPUs (AMD EPYC, Intel Xeon).", "r²SCAN+rVV10 single point on a slab, with a search for lower electronic states, 2 runs (80 to 83 atoms): 162 to 243 s each on 16 vCPUs (Intel Xeon).", "optB88-vdW single point on a slab, with a search for lower electronic states, 2 runs (80 to 83 atoms): 48 to 94 s each on 16 vCPUs (Intel Xeon).", "RPBE single point on a slab, with a search for lower electronic states, 2 runs (80 to 83 atoms): 28 to 29 s each on 16 vCPUs (AMD EPYC).", "rev-vdW-DF2 force constants of an adsorbate by finite differences in the DFT code (83 atoms): 304 s on 16 vCPUs (AMD EPYC)."]}